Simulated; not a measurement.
{"formula": "Sr4SbAsO", "space_group": "I4mm", "property": "Bader charges", "method": {"name": "r²SCAN+rVV10, with Bader's analysis of the density", "program": "our DFT code", "known_error": "In our tests on over 100 crystals, our DFT code's and VASP's mean charges of an element differed by 0.01 e in the median, and by about 0.3 e at most, in perchlorates, where our DFT code's match a calculation with all the electrons."}, "notes": ["A Bader charge is not an oxidation state: in a salt it's usually smaller, and in an alloy it also counts how the atoms share the space.", "Our own script averages the atoms' charges, and gives any maximum of the density on a bond between two like atoms of a non-metal or metalloid to those atoms.", "The values leave out spin–orbit coupling.", "The remaining notes are on the crystal's structure and ground state.", "The gap in r²SCAN+rVV10 is typically 20 to 30% too narrow, by our tests.", "With spin–orbit coupling a gap in r²SCAN+rVV10 is usually too narrow, so it needn't be nearer the real one than the gap without."], "values": {"mean_charges_e": {"Sr": 1.42, "Sb": -2.08, "As": -2.07, "O": -1.53}, "mean_basin_volumes_Å3": {"Sr": 20.3, "Sb": 56.6, "As": 47.9, "O": 16.7}}, "structure": {"cell": {"a": 4.871, "c": 17.063}, "sites": [["Sr", "2a", 0, 0, 0], ["Sr", "2a", 0, 0, 0.3498], ["Sr", "4b", 0, 0.5, 0.1608], ["Sb", "2a", 0, 0, 0.8039], ["As", "2a", 0, 0, 0.5317], ["O", "2a", 0, 0, 0.1465]], "relaxed_in": "r²SCAN+rVV10", "starting_structure": "a calculated one, made by putting other elements into a structure from the Materials Project or the Crystallography Open Database and relaxing it with the learned potential PET-OMat"}, "ground_state": {"method": "r²SCAN+rVV10", "program": "our DFT code", "energy_above_hull_meV_per_atom": 0, "magnetic_order": "none"}, "run_times": {"this_property": ["Our DFT code, r²SCAN+rVV10 single point with Bader charges (7 atoms, 243 k-points): 19 s on 4 vCPUs (AMD EPYC)."]}}